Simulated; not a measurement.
{"formula": "GdI", "space_group": "R-3m", "property": "optical response and colour of a metal", "method": {"name": "r²SCAN+rVV10", "program": "dft", "known_error": "In our tests on 21 metals, its reflectance near 633 nm missed the measured one by 4 percentage points in the median, but by 19 to 28 in copper, TiN and AuAl₂, and in an earlier test by 38 in VN."}, "notes": ["The spectrum is that of independent particles, without local fields or spin–orbit coupling. The free electrons' damping isn't calculated, but taken as 0.1 eV. The transitions between bands are smeared by 0.1 eV, and their lifetimes, which would smooth peaks and dips, are left out.", "A reflectance is a flat surface's at normal incidence, and the colour is that of its mirror reflection in daylight. They and ε are means over polarisations. The film is free-standing and has that mean ε, and the sunlight is AM1.5G. The sphere is far smaller than the wavelength, and a value for a range is a mean over photon energy.", "These are the figures of the magnetic order that is given, and can change much with that order. The plasma energy and colour can be far off if the moments are false. Local fields would change ε most for light polarised perpendicular to its layers. r²SCAN+rVV10 misplaces the f levels of Gd, so the transitions from or to them are unreliable.", "The remaining notes are on the crystal's structure and ground state.", "Without a U, r²SCAN+rVV10 can turn an insulating oxide or halide with moments into a metal."], "caution": "Some of these results are doubtful; see the notes after them.", "structure": {"cell": {"a": 3.989, "c": 31.306}, "sites": [["Gd", "6c", 0, 0, 0.2097], ["I", "6c", 0, 0, 0.3895]], "relaxed_in": "r²SCAN+rVV10", "starting_structure": "a calculated one from the Alexandria database"}, "values": {"unscreened_plasma_energy_of_free_electrons_eV": null, "polarisation_of_plasmon_and_onset": "none, as they are those of the mean ε", "lowest_plasmon_eV": null, "interband_onset_eV": null, "reflectance_percent": {"450 nm": 28, "550 nm": 29, "633 nm": 28, "650 nm": 27}, "permittivity_at_633_nm": {"ε1": 7.7, "ε2": 5.1}, "interband_ε2": {"0.5 eV": 4.3, "0.75 eV": 3.3, "1 eV": 3.8, "1.25 eV": 8.5, "1.5 eV": 5.3, "2 eV": 5.3, "3 eV": 4.6, "5 eV": 5.0}, "colour_CIELAB": {"L*": 61, "a*": -3, "b*": 2, "C*": 4}, "sunlight_absorbed_by_an_opaque_piece_percent": 71, "daylight_through_a_10_nm_film_percent": 51, "width_of_hyperbolic_range_eV": 0.0, "absorption_of_a_small_sphere_in_water_um2_per_um3": {"400 to 700 nm": 14, "700 to 1350 nm": 5.0}, "mean_interband_ε2_from_800_to_2500_nm": 5.1}, "ground_state": {"method": "r²SCAN+rVV10", "program": "dft", "energy_above_hull_meV_per_atom": 29, "magnetic_order": "ferromagnetic", "kind_of_order_is_decided_in_this_method": false}, "notes_on_the_results": {"notes": ["In this method it is a semimetal, whose few free carriers depend on how the Fermi level is smeared. Their plasma energy comes out about 0.9 eV (1.0 across c and 0.6 along c), which is too rough to count as a value, and the plasmon gets none either.", "Up to 8 eV, the mean ε₂ of the transitions between bands has local peaks of 8.5 at 1.3 eV, 6.9 at 2.5 eV and 7.3 at 5.6 eV. It is already over 1 at 0.3 eV, the lowest energy that is looked at, so no onset is given.", "At 633 nm, depending on the polarisation, it reflects 27% across c and 29% along c, a contrast of 3 points by the unrounded values.", "Between 0.5 and 5 eV, a small sphere of it in water absorbs with its most prominent peak at 3.44 eV, where its cross-section for each volume is 25 μm² per μm³ and ε is 2.8 + 4.7i for the polarisation that absorbs most. By 5 eV that cross-section has risen further, to 31. The sphere's plasmon needs ε₁ near −3.5 and a small ε₂.", "From 6.84 eV to 8 eV, the highest that is looked at, ε₁ is negative for one polarisation and positive for another, and that is the widest of several such stretches. But to count as hyperbolic it has to be larger in size than ε₂ in both, and no such range is 0.05 eV wide. Within that stretch it comes nearest at 7.99 eV, where ε is 1.0 + 4.3i across c and −0.99 + 4.6i along c.", "The remaining notes are on the crystal's structure and ground state.", "The crystal's relaxation began in space group C2/m with 4 atoms in the primitive cell, and ended within 0.03 Å of the higher symmetry of space group R-3m.", "The magnetic order is undecided, since the lowest states are too close to rank with confidence.", "r²SCAN+rVV10 can choose the wrong magnetic order in a metal."]}, "run_times": {"this_property": ["r²SCAN+rVV10 single point with independent-particle optics (4 atoms, 1,600 k-points, 106 bands, k·p interpolation between the k-points, spin-polarised): 2.0 min on 16 vCPUs (Intel Xeon)."]}}